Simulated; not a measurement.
{"formula": "FeMoO4", "space_group": "C2", "property": "altermagnetism and spin splitting", "method": {"name": "r²SCAN+U (U = 2.5 eV on Fe and 2.7 eV on Mo)", "program": "dft", "known_error": "Its classing of a given order agreed with a second analysis for all 137 antiferromagnets in our tests, so it is as sure as the calculated order and structure."}, "notes": ["These values belong to the calculated collinear order, which may well not be the real one, and another order would have others.", "In the calculated order, spins are opposed in half of the Fe–Fe pairs at 3.18 Å and in all at 3.88 Å. The real crystal's pattern can be another.", "The remaining notes are on the crystal's structure and ground state.", "In our tests on oxides, the gap in r²SCAN with a U missed measured ones by 0.5 eV on average, and was about as often too wide as too narrow.", "r²SCAN+U can choose the wrong magnetic order, or give one to a crystal that really has none."], "caution": "The crystal's structure or ground state is in some doubt; see the notes after the results.", "values": {"is_altermagnet": false, "largest_spin_moment_within_a_sphere_μB": 3.41, "best_other_order_less_best_altermagnet_meV_per_magnetic_atom": -17}, "structure": {"cell": {"a": 12.625, "b": 3.883, "c": 6.724, "beta": 107.64}, "sites": [["Fe", "4c", 0.199, 0, 0.308], ["Mo", "4c", 0.1024, 0.042, 0.7213], ["O", "4c", 0.0482, 0.987, 0.3642], ["O", "4c", 0.1132, 0.497, 0.6931], ["O", "4c", 0.1396, -0.0062, 0.9893], ["O", "4c", 0.2437, 0.9894, 0.6556]], "relaxed_in": "r²SCAN+U (U = 2.5 eV on Fe and 2.7 eV on Mo)", "starting_structure": "a calculated one from the Open Quantum Materials Database"}, "ground_state": {"method": "r²SCAN+U", "program": "dft", "energy_above_hull_meV_per_atom": 43, "magnetic_order": "antiferromagnetic"}, "notes_on_the_results": {"notes": ["It isn't an altermagnet, since a translation takes one spin's atoms to the other's, which makes the two spins' bands the same at every k-point. Of the orders that were searched, the best altermagnet lies 17 meV per Fe higher. That compares the best order of each sort on the structure and k-points of the search's rougher runs, and so leaves out what each gains by relaxing.", "The remaining notes are on the crystal's structure and ground state.", "Another structure of this formula, one built by analogy with a form of MnMoO₄, in space group P2/c, lies 35 meV per atom below the crystal.", "Another structure of this formula, one from the Materials Project in space group P-1, lies 24 meV per atom below the crystal."]}}